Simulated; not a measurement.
{"material": "amorphous Sb₉Ge₈Te₈₃", "family": "selector and phase-change alloys", "design": {"base": "Te", "second": "Ge", "second_percent": 8, "third": "Sb", "third_percent": 9, "fourth": null, "fourth_percent": 0}, "nominal_atomic_percent": {"Ge": 8.0, "Sb": 9.0, "Te": 83.0}, "method": "One cell of this glass, which learned potentials quenched from the melt and DFT then relaxed. One cell's values scatter about the glass's. The melts were cooled under a load, which was chosen to bring six trial glasses near their measured densities. So fast a quench leaves more disorder than a real glass has, and the composition may really crystallise or unmix. VASP then calculated the cells in r²SCAN+rVV10 at one k-point, without spin. A cell counts as relaxed if no force is over 0.15 eV/Å. A learned potential proposes how the ions follow a strain or a field, and directions in which it slides are pinned. That can leave one cell's modulus a fifth too high. The moduli are Voigt's averages, an upper bound. Neighbours are counted within 0.4 Å of the sum of their covalent radii but not across four-membered rings, and their means are over the atoms. The mean bond length averages each kind of bond's median. The formation energy is from the elements' crystals and molecules, whose runs had their own cutoff and k-meshes, with no correction. The electrons' responses are plain r²SCAN's. The spectrum is of independent electrons on a finer mesh, with the empty bands raised by HSE06's shift. Tauc's line is fitted where α is 100,000 to 400,000 per cm. The index is at 1550 nm, from that spectrum alone. The index leaves out the defects' absorption, below the Tauc gap or under 0.25 eV in r²SCAN. A nearly gapless cell's index can be a fifth from the others'.", "check_against_measurements": {"summary": "Against measurements on chalcogenide films and glasses, this method's mean error, and its root-mean-square error in a change, were: density 3% low and 4% (32 cases, and 1 with no value); Young's modulus 14% low and 20% (32 cases); index 7% high and 11% (18 cases); dielectric constant κ 4% high and 24% (8 cases, and 2 with no value); Tauc gap 22% low and 29% (27 cases). Over amorphous materials of all sorts, they were 1% high and 2% for 50 bond lengths, and 1% high and 13% for 53 coordination numbers. Between like materials the Tauc gap did no better than predicting no change. There were too few cases to judge dielectric constant κ. No formation energy or thermal conductivity was compared.", "properties": {"density": {"bar": "met", "least_change_taken_as_resolved": "10%"}, "Young's modulus": {"bar": "missed, with an error in a change of 20%, against a bar of 13% and 44% for predicting no change", "least_change_taken_as_resolved": "22%"}, "refractive index": {"bar": "missed, with an error in a change of 11%, against a bar of 3.5% and 22% for predicting no change", "least_change_taken_as_resolved": "13%"}, "mean bond length": {"bar": "missed, with an error in a change of 2.7% among films, against a bar of 2% and 22% for predicting no change", "least_change_taken_as_resolved": "4%"}, "mean coordination number": {"bar": "missed, with an error in a change of 13% (15% among films), against a bar of 10% and 69% for predicting no change", "least_change_taken_as_resolved": "17%"}}, "failed": {"Tauc gap, between like materials": "an error in a change of 29%, against a bar of 9% and 24% for predicting no change"}}, "atoms_in_the_cell": {"Ge": 8, "Sb": 10, "Te": 85}, "density_g_per_cm3": 5.629, "youngs_modulus_gpa": 19.51, "mean_coordination": 2.466, "mean_bond_length_angstrom": 2.804, "formation_energy_ev_per_atom": 0.075, "bulk_modulus_gpa": 15.893, "shear_modulus_gpa": 7.53, "failures": [], "structure_from_the_learned_potential": {"cubic_cell_side_angstrom": 15.293, "positions_angstrom": {"Ge": [[0.131, 12.055, 9.139], [10.233, 11.044, 12.142], [9.043, 2.984, 6.98], [13.023, 9.37, 7.314], [0.826, 14.307, 11.933], [13.459, 13.744, 13.995], [5.92, 5.048, 7.408], [13.855, 7.229, 3.155]], "Sb": [[2.438, 3.456, 2.628], [7.563, 8.882, 12.774], [13.298, 4.231, 11.643], [3.827, 4.826, 14.453], [6.767, 10.86, 2.106], [10.492, 12.562, 2.708], [1.109, 12.275, 0.614], [1.066, 8.746, 8.997], [5.638, 1.171, 9.968], [10.135, 6.452, 10.974]], "Te": [[3.127, 1.984, 8.65], [3.984, 9.987, 13.715], [5.865, 14.465, 7.888], [1.239, 0.498, 1.045], [7.04, 6.205, 11.571], [2.804, 6.349, 1.977], [9.004, 0.678, 5.677], [1.008, 8.268, 13.864], [11.327, 12.978, 10.832], [7.322, 6.929, 2.469], [4.202, 12.832, 0.346], [8.107, 15.253, 11.443], [11.687, 0.037, 7.394], [10.181, 3.517, 1.794], [0.921, 6.724, 11.047], [9.533, 6.254, 8.134], [3.016, 14.577, 7.863], [13.652, 14.175, 3.434], [1.885, 2.633, 11.332], [14.214, 7.018, 7.163], [7.857, 13.436, 3.536], [4.115, 11.03, 7.843], [10.55, 14.965, 1.225], [12.239, 9.077, 2.481], [11.51, 3.563, 7.925], [0.767, 1.772, 6.0], [10.708, 3.403, 10.823], [14.22, 14.913, 6.198], [5.839, 8.546, 0.214], [10.724, 2.965, 14.495], [7.909, 11.757, 6.152], [14.925, 0.635, 13.682], [4.695, 2.828, 1.044], [11.924, 9.734, 13.652], [9.337, 10.673, 0.897], [8.011, 2.76, 13.588], [13.469, 10.331, 9.705], [6.762, 3.438, 3.548], [0.509, 7.632, 4.864], [6.195, 1.393, 5.356], [6.703, 12.629, 11.168], [3.336, 10.343, 3.569], [4.774, 14.479, 2.505], [4.295, 0.199, 13.959], [6.897, 7.365, 8.412], [7.77, 15.146, 1.176], [0.195, 4.399, 5.133], [13.859, 11.002, 5.453], [5.299, 9.965, 11.25], [13.886, 6.998, 14.463], [11.779, 6.133, 4.484], [14.112, 1.279, 2.145], [8.363, 4.931, 5.32], [10.71, 11.987, 6.44], [3.61, 5.176, 8.9], [14.746, 2.843, 9.698], [3.521, 14.088, 11.714], [14.945, 12.02, 12.697], [13.004, 6.782, 10.383], [4.831, 2.767, 12.541], [3.663, 8.242, 7.682], [3.044, 4.191, 5.332], [10.493, 9.188, 6.874], [1.027, 11.338, 6.758], [2.555, 0.491, 3.689], [8.891, 15.135, 8.721], [10.155, 7.573, 14.029], [7.433, 5.377, 14.297], [9.221, 9.397, 10.405], [4.7, 12.08, 5.298], [1.314, 12.319, 3.423], [1.227, 9.481, 1.132], [11.064, 14.42, 13.192], [4.826, 7.055, 3.735], [13.379, 12.405, 0.938], [10.732, 6.37, 1.761], [14.674, 5.49, 1.334], [12.303, 3.454, 4.966], [8.097, 11.921, 13.573], [1.221, 3.957, 13.929], [7.368, 3.377, 9.075], [7.738, 9.365, 4.362], [3.718, 6.496, 11.361], [14.95, 14.612, 9.585], [2.043, 10.97, 10.613]]}}, "structure_relaxed_by_dft": {"cubic_cell_side_angstrom": 15.508, "positions_angstrom": {"Ge": [[0.116, 12.577, 8.892], [10.19, 11.257, 11.989], [8.966, 2.773, 7.092], [13.566, 9.509, 6.754], [0.51, 14.481, 12.062], [13.538, 13.94, 14.373], [5.904, 4.784, 7.888], [14.304, 6.989, 3.401]], "Sb": [[2.478, 3.97, 2.791], [7.475, 8.993, 12.786], [13.65, 4.997, 11.793], [3.942, 4.902, 14.504], [7.3, 10.683, 2.462], [10.937, 12.688, 2.68], [1.345, 12.646, 0.333], [1.183, 9.342, 8.735], [5.65, 1.044, 10.262], [10.168, 6.688, 11.171]], "Te": [[3.29, 2.013, 8.767], [3.646, 10.033, 13.388], [5.948, 14.315, 8.507], [1.101, 0.763, 1.217], [7.016, 6.133, 11.823], [2.838, 6.784, 1.925], [8.566, 0.587, 5.694], [0.51, 8.462, 14.036], [11.57, 13.344, 11.049], [7.236, 7.542, 2.156], [4.313, 12.814, 15.489], [7.918, 15.424, 12.177], [11.03, 14.754, 7.123], [10.669, 3.024, 2.316], [0.909, 7.448, 10.921], [9.436, 6.186, 8.345], [3.511, 15.141, 7.284], [13.74, 14.468, 3.676], [1.692, 2.715, 11.641], [14.858, 7.222, 7.128], [8.156, 13.306, 3.691], [4.642, 11.062, 7.653], [10.681, 15.11, 1.199], [13.168, 9.218, 2.754], [11.448, 3.195, 8.001], [0.996, 1.355, 5.865], [11.033, 3.902, 11.798], [13.6, 0.005, 6.476], [5.558, 8.815, 15.119], [10.914, 3.327, 15.018], [8.093, 11.47, 6.7], [14.957, 0.603, 13.844], [4.582, 3.052, 1.1], [11.98, 9.917, 13.369], [9.786, 10.609, 1.084], [8.268, 2.863, 14.286], [13.722, 10.717, 9.116], [6.76, 3.735, 3.52], [0.974, 7.433, 4.834], [5.983, 1.564, 5.059], [6.611, 12.825, 11.552], [3.236, 10.701, 3.55], [4.816, 14.337, 2.263], [4.144, 0.039, 14.241], [6.879, 7.185, 8.723], [7.568, 14.814, 1.412], [1.065, 4.205, 5.841], [14.562, 10.902, 4.729], [5.354, 10.078, 11.116], [13.718, 7.204, 15.003], [12.457, 5.846, 4.995], [14.115, 1.336, 2.292], [8.255, 4.897, 5.691], [10.901, 11.615, 6.737], [3.562, 5.095, 9.265], [14.845, 3.132, 10.05], [3.21, 14.357, 11.923], [14.804, 12.225, 12.802], [12.801, 7.083, 10.077], [4.796, 2.75, 12.825], [3.721, 8.477, 7.534], [3.788, 4.397, 5.222], [11.126, 8.81, 6.323], [1.086, 12.216, 6.561], [2.612, 0.93, 3.659], [9.696, 15.152, 9.984], [10.243, 7.842, 14.045], [7.318, 5.468, 14.582], [9.233, 9.615, 10.246], [4.942, 12.265, 5.096], [1.673, 13.016, 3.084], [1.653, 9.845, 0.702], [10.997, 14.396, 13.987], [4.872, 7.72, 3.594], [13.745, 12.692, 1.156], [10.772, 5.748, 2.741], [14.81, 5.431, 1.315], [12.949, 2.846, 5.723], [8.211, 11.879, 13.696], [1.141, 4.326, 13.885], [7.616, 3.12, 9.422], [7.832, 9.32, 4.899], [3.535, 6.874, 11.439], [15.007, 14.989, 9.659], [1.971, 11.543, 10.474]]}}, "run_times": ["melt and quench on a learned NEP in LAMMPS, and an anneal on PET-MAD-S 1.6, 6 runs (97 to 104 atoms): 711 to 794 s each on 4 vCPUs (AMD EPYC).", "r²SCAN+rVV10 relaxation in VASP, 6 runs (97 to 104 atoms): 886 to 3,256 s each on 16 vCPUs (AMD EPYC, Intel Xeon).", "r²SCAN response to a field in VASP, with no result, 3 runs: 129 to 197 s each on 16 vCPUs (AMD EPYC).", "r²SCAN+rVV10 elastic constants in VASP, 6 runs (97 to 104 atoms): 697 to 1,877 s each on 16 vCPUs (AMD EPYC).", "HSE06 levels in VASP, 4 runs (97 to 104 atoms): 169 to 212 s each on 16 vCPUs (AMD EPYC, Intel Xeon).", "r²SCAN optical spectrum in VASP, 4 runs (97 to 104 atoms): 404 to 650 s each on 16 vCPUs (AMD EPYC, Intel Xeon).", "r²SCAN response to a field in VASP (97 atoms): 4,139 s on 16 vCPUs (AMD EPYC).", "r²SCAN+rVV10 force constants in VASP (97 atoms): 635 s on 16 vCPUs (AMD EPYC)."]}